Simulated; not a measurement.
{"fragment": "CH3CCHCCH2", "formula": "C5H6", "face": "PtSi(011)", "about": "Part of a network of reactions for the thermal atomic layer deposition of PtSi on itself. The slab was cut from the crystal at rev-vdW-DF2's lattice (a = 5.657, b = 3.626, c = 5.967 Å), and is 8.2 Å thick, with its lowest 50% of atoms held and Si outermost. In rev-vdW-DF2 it had the lowest surface energy of 37 endings of 9 low-index faces that aren't polar, each in its smallest cell, at chemical potentials midway between those of the film's equilibria with its two neighbouring solids. In rev-vdW-DF2's tests of this slab with Cl, CO and an adatom, a finer k-mesh than the energies' moved an energy of adsorption by up to 0.02 eV (1.4%), and more held layers by 0.11 eV (9.7%), where the percentages are of those energies' mean size.", "method": "Plane-wave PAW DFT. rev-vdW-DF2 made the structures and vibrations, from starts that learned potentials proposed, and r²SCAN+rVV10, optB88-vdW and RPBE are single points on those structures. optB88-vdW is close kin to rev-vdW-DF2, so their agreement shows little, and RPBE has no dispersion, so it binds large fragments too weakly. A star marks what is adsorbed. Each fragment is alone in its cell on a clean face, where a film that grows is crowded and rough. Energies are electronic, with no zero-point energy unless they say so. The slab is Pt48Si48, with its lowest 48 atoms held, in a cell of 1.58 nm² by 25 Å, with a dipole correction. Its k-mesh is 2×2 shifted for structures and 2×2 shifted for energies, which are extrapolated from a Gaussian smearing of 0.2 eV. Each energy had a search for lower electronic states. rev-vdW-DF2's also tested for a magnet, and the other methods have spin only where it found one. Free molecules and solids were relaxed in rev-vdW-DF2 too, in cells and meshes of their own, and each method has one cutoff for them and the slab. Atoms count as bonded within 1.22 times the sum of their covalent radii plus 0.1 Å, and hollows of different stacking aren't told apart. Wavenumbers are with the slab held still, so by the reduced mass the stretch of a bond to one of its atoms is too low, by up to about half where that atom is much the lighter.", "search": "The learned potential PET-MAD relaxed 112 starts, which were made by docking it at random sites. It then tried 96 changes to the lowest. Another learned potential relaxed 144 more starts. DFT relaxed 2 of the proposed structures.", "known_errors": ["Against 9 binding energies of H, O and small molecules on Ru, Rh and Ir, derived from measurements, the mean absolute error was 0.33 eV (29% of the mean size) in rev-vdW-DF2, 0.49 (43%) in r²SCAN+rVV10, 0.33 (29%) in optB88-vdW and 0.29 (25%) in RPBE. In rev-vdW-DF2, all of them were too strong. RPBE's error is mostly that of NH₃ and two alkanes, which it binds too weakly or not at all. In rev-vdW-DF2, 7 differences between them of over 0.2 eV (0.61 on average) were 25% off, and 100% had the right sign. So rev-vdW-DF2 missed our pass mark (0.2 eV and 25%, with differences under 50% off and 85% right in sign). Trends between faces are barely tested. No measured case had a halogen, a precursor or a large ligand, or was on Mo or a compound.", "A random 75 early fragments were searched again, about three times as hard and from another seed. In rev-vdW-DF2 that found a state over 0.1 eV lower (3% of a mean formation energy) in 6 of them, by at most 0.8 eV. The larger ones among them had had about 50 to 65 starts on PET-MAD, where later ones have 112."], "first_starts_that_became_something_else_on_PET-MAD": {"cyclo[C(CH2)C(CH3)CH]*": 7, "CH3CCCCH2* + H*": 1}, "formation_energy_eV": {"reaction": "5 CH4(g) → CH3CCHCCH2* + 7 H2(g)", "rev-vdW-DF2": 4.28, "r²SCAN+rVV10": 4.66, "optB88-vdW": 4.17, "RPBE": 5.47, "range": "1.30 eV, 28% of their mean size (0.49 eV without RPBE)", "signs": "agree"}, "in_rev-vdW-DF2": {"bonded": "C to 1 Si (×2)", "bonds_to_the_slab_Å": {"C4–Si(s)": [1.89], "C7–Si(s)": [1.88]}, "own_bonds_Å": {"C1–C4": 1.35, "C4–C5": 1.47, "C5–C7": 1.36, "C7–C8": 1.51}, "bader_charge_e": -1.27, "bader_charges_e": {"C1": -0.04, "C4": -0.67, "C5": -0.02, "C7": -0.69, "C8": 0.03}, "work_function_eV": {"clean": 5.07, "with_it": 4.66}, "largest_move_of_a_slab_atom_Å": 0.14, "poses_and_their_eV_above_it_on_the_structures_mesh": [["C to 1 Si (×2)", 0.0], ["C to 1 Pt and 1 Si; C to 1 Si", 0.61]], "structure_Å": "C1 0.00 0.00 2.64; H2 -0.86 -0.58 2.29; H3 0.07 0.18 3.72; C4 0.93 0.48 1.78; C5 2.07 1.23 2.32; H6 2.14 1.14 3.42; C7 3.05 2.00 1.76; C8 4.14 2.59 2.63; H9 5.13 2.22 2.30; H10 4.18 3.69 2.54; H11 4.00 2.33 3.68; Si(s) 0.78 0.05 -0.05; Si(s) 3.10 2.47 -0.05"}, "run_times": ["a search for a fragment's poses with the learned potential PET-MAD (107 atoms): 945 s on 16 vCPUs (Intel Xeon).", "relaxations with a learned potential, and not DFT (107 atoms): 24 s on one shared H100.", "rev-vdW-DF2 relaxation of a slab, 3 runs (96 to 107 atoms): 43 to 344 s each on 16 vCPUs (AMD EPYC, Intel Xeon).", "rev-vdW-DF2 single point on a slab, with a search for lower electronic states, 3 runs (96 to 107 atoms): 25 to 444 s each on 16 vCPUs (AMD EPYC, Intel Xeon).", "r²SCAN+rVV10 single point on a slab, with a search for lower electronic states, 2 runs (96 to 107 atoms): 137 to 262 s each on 16 vCPUs (AMD EPYC).", "optB88-vdW single point on a slab, with a search for lower electronic states, 2 runs (96 to 107 atoms): 42 to 76 s each on 16 vCPUs (AMD EPYC, Intel Xeon).", "RPBE single point on a slab, with a search for lower electronic states, 2 runs (96 to 107 atoms): 25 to 151 s each on 16 vCPUs (AMD EPYC, Intel Xeon).", "rev-vdW-DF2 force constants of an adsorbate by finite differences in the DFT code, 2 runs (107 atoms): 738 to 753 s each on 16 vCPUs (AMD EPYC)."]}